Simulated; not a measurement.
{"formula": "BaLaBiFeO6", "space_group": "Cm", "property": "magnetic ground state among collinear orders", "method": {"name": "r²SCAN+U (U = 2.5 eV on Fe)", "program": "dft", "known_error": "On oxides and halides with a U in our tests, it told rightly whether a magnet has a net moment or is an antiferromagnet in 158 of 184, missed measured ordered moments by 0.3 μB on average, and gave an order to 10 of 11 that really have none. Its competing phases and elements may have used any of our builds. Put on one zero, their energies agreed within 0.13 meV per atom in nine of ten, but about one magnetic run in fifty ended in another state."}, "notes": ["The moments are spins alone, and a site's is that within a sphere whose radius is about 0.4 of its atom's shortest bond.", "The values with spin–orbit coupling rest on a further run, with no atom moved and the spins started along c. All the others leave it out.", "Moments that are too large can reverse the polarisation's sign, as they do in iron."], "caution": "Some of these results are doubtful; see the notes after them.", "structure": {"cell": {"a": 10.085, "b": 5.878, "c": 5.896, "beta": 125.05}, "sites": [["Ba", "2a", 0, 0, 0], ["La", "2a", 0.4973, 0, 0.4739], ["Bi", "2a", 0.2489, 0, 0.7447], ["Fe", "2a", 0.7505, 0, 0.2467], ["O", "2a", 0.5131, 0, 0.9021], ["O", "2a", 0.9877, 0, 0.546], ["O", "4b", 0.2006, 0.277, 0.4535], ["O", "4b", 0.2966, 0.2431, 0.0758]], "relaxed_in": "r²SCAN+U (U = 2.5 eV on Fe)", "starting_structure": "a calculated one from the Alexandria database"}, "values": {"magnetic_order": "ferromagnetic", "kind_of_order_is_decided_in_this_method": true, "net_moment_μB_per_formula_unit": 4.13, "magnetisation_T": 0.34, "site_moments_μB": {"Bi": -0.07, "Fe": 3.87}, "spin_polarisation_at_fermi_level_percent": -39, "with_spin_orbit": {"sizes_of_spin_moments_μB": {"Fe": 3.86}, "net_spin_moment_μB_per_formula_unit": 4.12}, "without_it_on_the_same_k_points": {"sizes_of_spin_moments_μB": {"Fe": 3.87}, "net_spin_moment_μB_per_formula_unit": 4.13}, "list_of_orders": [{"order": "parallel spins", "energy_meV_per_magnetic_atom": 0}, {"order": "spins opposed in 1/4 of the Fe–Fe pairs at 5.84 Å and 1/4 at 5.89 Å", "energy_meV_per_magnetic_atom": 79}, {"order": "spins opposed in half of the Fe–Fe pairs at 5.84 Å and 3/4 at 5.89 Å", "energy_meV_per_magnetic_atom": 109}, {"order": "spins opposed in half of the Fe–Fe pairs at 5.84 Å and half at 5.89 Å", "energy_meV_per_magnetic_atom": 135}, {"order": "spins opposed in all of the Fe–Fe pairs at 5.84 Å and 1/4 at 5.89 Å", "energy_meV_per_magnetic_atom": 139}]}, "ground_state": {"method": "r²SCAN+U", "program": "dft", "energy_above_hull_meV_per_atom": 99}, "notes_on_the_results": {"notes": ["By their coarse meshes of k-points, the list's energies can be several meV off.", "The polarisation is averaged over about 0.1 eV, and is negative since it favours the minority spin.", "This is the lowest state found from eight collinear starts. The list's distances and energies, per Fe, are from rougher runs with fewer k-points, on the structure relaxed from parallel spins. With the two compared states relaxed and with the full k-points, the best other state lies 24 meV per Fe higher. The best other state turns over less often than the simplest orders do, as with two layers up and two down, or unevenly, as with one spin in four. Against parallel spins, the lowest of the simplest lies at +87 meV per Fe with the full k-points. The list leaves out further states, from +142 up.", "The best other state, which lay at +79 meV per Fe in the rougher runs, has relaxed into a structure that differs from the ground state's by a strain of up to 0.8% and shifts of up to 0.29 Å. A start with parallel spins that is relaxed from there reaches no clearly lower form.", "The electrons with a U may settle in several states, and this is the lowest that a search found in this cell.", "It isn't a half-metal: the minority spin has a gap of 1.42 eV, but the Fermi level lies 0.28 eV below it.", "The crystal comes out as a metal with its U, which suits insulators: a U favours moments, and an order of charges or orbitals that would open a gap can be missed."]}}